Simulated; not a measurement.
{"formula": "ReCl3", "space_group": "R-3m", "property": "relaxed structure and ground state", "method": {"name": "PBEsol", "program": "dft", "in_general": "The crystal is relaxed with density functional theory in a plane-wave PAW code, using PBEsol, a GGA functional, with spin. DFT starts from a learned potential's guess (PET-MAD or PET-OMat) where that lies near the starting structure, and from the starting structure too where the guess goes far. A few collinear magnetic orders are tried wherever a moment survives, and the relaxation keeps the starting symmetry unless such an order lowers it. All this is at 0 K, for perfectly ordered crystals, without zero-point energy, spin–orbit coupling, a Hubbard U or long-range dispersion forces."}, "structure": {"cell": {"a": 10.125, "c": 23.287}, "sites": [["Re", "18h", 0.0798, 0.9202, 0.2807], ["Cl", "18h", 0.1048, 0.8952, 0.1864], ["Cl", "18h", 0.1056, 0.8944, 0.3806], ["Cl", "18h", 0.1574, 0.8426, 0.7182]], "relaxed_in": "PBEsol", "starting_structure": "a measured one from the Crystallography Open Database", "before_relaxation": {"space_group": "R-3m", "cell": {"a": 10.33, "c": 20.36}, "sites": [["Re", "18h", 0.0803, 0.9197, 0.2738], ["Cl", "18h", 0.0957, 0.9043, 0.1622], ["Cl", "18h", 0.1041, 0.8959, 0.3898], ["Cl", "18h", 0.1585, 0.8415, 0.7213]]}}, "values": {"volume_Å3_per_atom": 28.72, "density_g_per_cm3": 4.23, "formation_energy_eV_per_atom": -0.77, "band_gap_eV": 1.07, "least_direct_gap_eV": 1.12, "magnetic_order": "none"}, "measured": ["Measured at an unlisted temperature: a = 10.330 Å and c = 20.360 Å (Cotton and Mague, Inorganic Chemistry 3, 1402, 1964; COD 4343759). The relaxed volume is 9.9% larger. In the measured cell, the relaxed fractional coordinates put the farthest atom 0.52 Å from its measured place. One Re atom's 2 nearest Re in the measured crystal lie at a mean of 2.49 Å, and in the relaxed one the same atoms lie at a mean of 2.42 Å. One Re atom's 5 nearest Cl in the measured crystal lie at a mean of 2.45 Å, and in the relaxed one the same atoms lie at a mean of 2.40 Å. Either the calculation or the measurement may be at fault, since published coordinates are often much less sure than the cell."], "notes_on_the_results": {"notes": ["Relaxed ReCl₃: space group R-3m, 24 atoms in the primitive cell, 28.72 Å³ per atom, 4.23 g/cm³", "Neighbours: Re has 5 Cl at 2.24 to 2.60 Å and 2 Re at 2.42 Å. Cl1 has 1 Re at 2.24 Å. Cl2 has 2 Re at 2.37 and 2.60 Å (104° apart). Cl3 has 2 Re at 2.39 Å (61° apart).", "The strongest bonds, judged by their lengths, form layers, and the shortest contact between those is Cl–Cl at 4.11 Å.", "DFT ends in this structure both from the starting structure and from a learned potential's guess.", "Formation energy: −0.770 eV per atom, from hcp Re (space group P6_3/mmc) and Cl₂ molecules.", "Magnetism: no moments. No lower state came from starting with parallel or opposed spins.", "Band gap (PBEsol): 1.07 eV, indirect, from a point near k = (0.31, 0.35, 0.04) to the zone-boundary point k = (0, 0, 1.5). The least direct gap is 1.12 eV, at a point near k = (0.25, 0.5, 0.4). Here k is in the reciprocal axes of the conventional cell."]}, "run_times": {"this_calculation": ["PBEsol single point, 4 runs (24 atoms): from 6 s (2×2×2 k-mesh, light settings) to 17 s (3×3×3 k-mesh, spin-polarised) on 4 vCPUs (AMD EPYC), summing to 52 s.", "PBEsol relaxation, 2 runs (24 atoms): 6 s (4×4×4 k-mesh, 2 steps) and 21 s (3×3×3 k-mesh, 13 steps) on 16 vCPUs (AMD EPYC).", "PBEsol relaxation, 3 runs (24 atoms): from 10 s (16 k-points, 2 steps) to 25 s (3×3×3 k-mesh, 9 steps) on 4 vCPUs (AMD EPYC), summing to 45 s.", "PBEsol single point with band energies, 2 runs (24 atoms, 16 k-points): 7 s (bands at 24 k-points) and 9 s (bands at 33 k-points) on 16 vCPUs (AMD EPYC).", "PBEsol single point with band energies (24 atoms, 16 k-points, bands at 15 k-points): 21 s on 4 vCPUs (AMD EPYC).", "Together these used 19 vCPU-minutes."]}}